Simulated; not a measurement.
{"formula": "Li2B6O9F2", "space_group": "Cc", "property": "Seebeck coefficient against doping and temperature", "of": {"carriers": "electrons"}, "method": {"name": "Boltzmann equation at a constant relaxation time, on r²SCAN's bands with spin–orbit coupling", "program": "The DFT code and BoltzTraP2 26.3.1", "known_error": "In our only tests with gaps over 1 eV in r²SCAN, on three oxides and TiCoSb, whose gaps reach 2.2 eV, it fell short of all 14 measured coefficients, typically by a third. Our checks add no k-points between the lines that a note describes, so a value can occasionally be off by several times what they show, above all where many bands cross near an edge, as in a supercell."}, "notes": ["Each mass is that of one parabolic band with as many electrons and the same conductivity or Seebeck coefficient.", "The values without an axis are for grains of all orientations side by side. In so low a symmetry the axes are the conductivity's principal ones, which are found anew at each doping and temperature.", "While one sign of carrier conducts, the coefficient depends on how the relaxation time changes with energy, and not on its length. The second set of values has scattering in proportion to the density of states, which in doped crystals missed measurements by more, nearly always falling short, and sometimes had the wrong sign.", "The highest power factor is sought among the dopings of 10¹⁷ to 10²¹ per cm³ that give the coefficient the carriers' own sign, and leave the Fermi level within 0.5 eV of the gap.", "Doping only moves the Fermi level in the static crystal's bands, which is crude at 10²¹ per cm³. Phonon drag and polarons are left out, and whether the crystal can be so doped or so heated isn't calculated.", "The remaining notes are on the crystal's structure and ground state.", "The gap in r²SCAN is typically 20 to 30% too narrow, by our tests."], "values": {"net_doping_per_cm3": [1e+18, 1e+19, 1e+20, 1e+21], "seebeck_coefficient_microvolt_per_K": {"300 K": [-440, -246, -88, -13], "600 K": [-530, -334, -152, -27], "900 K": [-582, -384, -195, -45]}, "seebeck_coefficient_with_scattering_by_density_of_states_microvolt_per_K": {"300 K": [-395, -205, -60, 7], "600 K": [-483, -288, -113, 11], "900 K": [-533, -336, -151, 5]}, "seebeck_coefficient_by_axis_microvolt_per_K": {"best conducting": {"300 K": [-440, -247, -88, -18], "600 K": [-531, -334, -153, -35], "900 K": [-585, -387, -199, -54]}, "second": {"300 K": [-440, -246, -88, -5], "600 K": [-530, -333, -151, -12], "900 K": [-580, -382, -192, -30]}, "third": {"300 K": [-439, -246, -87, -14], "600 K": [-529, -332, -151, -29], "900 K": [-581, -383, -194, -47]}}, "conductivity_over_relaxation_time_1e18_per_ohm_m_s": {"300 K": [0.043, 0.42, 4.1, 33], "600 K": [0.041, 0.41, 4.1, 31], "900 K": [0.04, 0.4, 3.9, 28]}, "conductivity_over_relaxation_time_by_axis_1e18_per_ohm_m_s": {"best conducting": {"300 K": [0.049, 0.49, 4.8, 43], "600 K": [0.048, 0.48, 4.8, 40], "900 K": [0.047, 0.47, 4.6, 36]}, "second": {"300 K": [0.043, 0.43, 4.2, 31], "600 K": [0.042, 0.42, 4.1, 28], "900 K": [0.041, 0.4, 4.0, 25]}, "third": {"300 K": [0.035, 0.35, 3.4, 26], "600 K": [0.034, 0.34, 3.3, 25], "900 K": [0.033, 0.33, 3.2, 23]}}, "fermi_level_above_the_conduction_band_bottom_eV": {"300 K": [-0.07, 0.0, 0.11, 0.5], "600 K": [-0.19, -0.06, 0.09, 0.49], "900 K": [-0.33, -0.15, 0.06, 0.45]}, "conductivity_mass_in_electron_masses": {"300 K": [0.66, 0.66, 0.68, 0.85], "600 K": [0.68, 0.68, 0.69, 0.91], "900 K": [0.7, 0.7, 0.72, 1.0]}, "seebeck_mass_in_electron_masses": {"300 K": [0.66, 0.66, 0.66, 0.44], "600 K": [0.66, 0.66, 0.67, 0.44], "900 K": [0.66, 0.66, 0.66, 0.5]}, "highest_power_factor_over_relaxation_time_1e10_W_per_m_K2_s": {"300 K": 3.4, "600 K": 9.4, "900 K": 16}, "doping_at_that_power_factor_per_cm3": {"300 K": 5e+19, "600 K": 1e+20, "900 K": 2e+20}, "seebeck_coefficient_at_that_power_factor_microvolt_per_K": {"300 K": -132, "600 K": -134, "900 K": -150}, "gap_of_these_bands_eV": 6.93}, "structure": {"cell": {"a": 4.817, "b": 16.19, "c": 10.027, "beta": 91.91}, "sites": [["Li", "4a", 0, 0.036, 0], ["Li", "4a", 0.0807, 0.2545, 0.17], ["B", "4a", -0.007, 0.0951, 0.707], ["B", "4a", 0.039, 0.3683, 0.6027], ["B", "4a", 0.2295, 0.2573, 0.4608], ["B", "4a", 0.245, 0.4663, 0.765], ["B", "4a", 0.3429, 0.1634, 0.8754], ["B", "4a", 0.4835, 0.148, 0.3419], ["O", "4a", 0.0235, 0.269, 0.3651], ["O", "4a", 0.1549, 0.4178, 0.868], ["O", "4a", 0.1813, 0.153, 0.7664], ["O", "4a", 0.192, 0.4442, 0.6355], ["O", "4a", 0.2514, 0.3057, 0.5701], ["O", "4a", 0.342, 0.1174, 0.9892], ["O", "4a", 0.3822, 0.1636, 0.2157], ["O", "4a", 0.3951, 0.4656, 0.3027], ["O", "4a", 0.4248, 0.1974, 0.4483], ["F", "4a", 0.1241, 0.054, 0.6004], ["F", "4a", 0.2654, 0.3597, 0.1516]], "relaxed_in": "r²SCAN", "starting_structure": "a calculated one from the Materials Project"}, "ground_state": {"method": "r²SCAN", "program": "dft", "energy_above_hull_meV_per_atom": 0, "magnetic_order": "none"}, "notes_on_the_results": {"notes": ["The bands have a gap of 6.93 eV, against a gap of 6.93 eV without spin–orbit coupling.", "Within 0.3 eV of their bottom, the conduction bands have minima at Γ (one valley).", "The sums count the calculated bands' states within 1.2 eV of the band edges, with BoltzTraP2's limit on the Fermi function's argument (fd._FD_XMAX) set to 60. For the second set, our script finds the mean squared velocity at each energy in bins of 0.005 meV, on up to eight randomly shifted k-meshes.", "BoltzTraP2 interpolated the bands from 817 k-points that symmetry leaves distinct, and misses further points near the edges by about 1 meV. The crystal's lattice planes lie up to 10.0 Å apart, so each k-point near a band edge was put on a line of 16 across the zone, at right angles to those planes. As a check, the sums were repeated with lines of half as many, and with a Fourier series that is smoother from one line to the next, each time with other random shifts. That changes the given tables of Seebeck coefficients and conductivities by 3% or less, with a coefficient's size taken as at least 86 μV/K and at most 500."]}, "run_times": {"this_property": ["r²SCAN+SOC single point with band energies, 3 runs (38 atoms, 30 k-points): from 37 s (bands at 29 k-points) to 3.6 min (bands at 104 k-points) on 16 vCPUs (Intel Xeon), summing to 5.3 min.", "r²SCAN+SOC single point with band energies, 4 runs (38 atoms, 30 k-points, bands at 173 k-points): 3.6 to 4.2 min each on 16 vCPUs (Intel Xeon), summing to 16 min.", "BoltzTraP2, band interpolation and Boltzmann transport, 3 runs (38 atoms, 40 bands): from 58 s (411 irreducible k-points) to 72 s (817 irreducible k-points) on 4 vCPUs (AMD EPYC), summing to 3.2 min.", "BoltzTraP2, band interpolation and search for valleys (38 atoms, 40 bands, 131 irreducible k-points): 3 s on 4 vCPUs (AMD EPYC).", "Together these used 5.9 vCPU-hours."]}}